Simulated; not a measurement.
{"formula": "Dy3S2Cl5", "space_group": "Pnma", "property": "relaxed structure and formation energy", "method": {"name": "r²SCAN", "program": "our DFT code", "known_error": "On compounds of trivalent lanthanides with 4f in the core in our tests, it missed measured volumes by 1.5% and five formation enthalpies by 0.1 eV per atom on average. Its competing phases and elements may have used any of our builds. Put on one zero, their energies agreed within 0.13 meV per atom in nine of ten, but about one magnetic run in fifty ended in another state."}, "notes": ["A learned potential took the relaxation's first steps, and DFT finished it. No distortion of lower symmetry was looked for, except any that an order of spins or orbitals brings, so the crystal may be unstable against one.", "The hull is built from a list of measured and predicted phases of these elements, in the same method. Most of those were relaxed by a learned potential and then loosely by DFT, which in a few left the potential's cell as it was.", "A label such as Dy1 counts that element's sites, in the structure's order.", "Dy is calculated as trivalent, with its 4f electrons held in the core, so their moment and levels are left out. Its PAW file is pslibrary's, regenerated with an added f projector that was set by agreement with VASP.", "Holding 4f in the core leaves false steps in formation energy from one lanthanide to the next. The energy above the hull mostly cancels these steps. A frozen 4f shell overstates the lanthanides' contraction. In our r²SCAN tests against measured cells, insulators' volumes were typically 2% too large with Pr or Nd and 1 to 2% too small with Dy to Tm, against 0.5% too large with Y, La or Lu.", "The gap in r²SCAN is usually too narrow, but the 4f levels that are left out, above all Pr's and Tb's, can really lie inside a wide gap, and make the real one narrower still."], "structure": {"cell": {"a": 6.793, "b": 21.653, "c": 6.339}, "sites": [["Dy", "4c", 0.0395, 0.25, 0.0506], ["Dy", "8d", 0.1221, 0.0975, 0.4507], ["S", "8d", 0.1693, 0.6721, 0.6899], ["Cl", "4c", 0.1857, 0.25, 0.6549], ["Cl", "8d", 0.0371, 0.6166, 0.1643], ["Cl", "8d", 0.1695, 0.5196, 0.6748]], "relaxed_in": "r²SCAN", "before_relaxation": {"source": "a calculated one from the Materials Project", "space_group": "Pnma", "cell": {"a": 6.816, "b": 21.814, "c": 6.387}, "sites": [["Dy", "4c", 0.0375, 0.25, 0.0504], ["Dy", "8d", 0.12, 0.0981, 0.4509], ["S", "8d", 0.1714, 0.6723, 0.6917], ["Cl", "4c", 0.1824, 0.25, 0.6545], ["Cl", "8d", 0.0387, 0.6174, 0.1651], ["Cl", "8d", 0.1676, 0.5202, 0.6767]]}}, "values": {"formation_energy_eV_per_atom": -2.563, "energy_above_hull_meV_per_atom": 6, "band_gap_eV": 3.67, "gap_is_direct": false, "least_direct_gap_eV": 3.77, "density_g_per_cm3": 5.19, "volume_Å3_per_atom": 23.31, "magnetic_order_without_4f_moments": "none", "dimensions_of_bonding": 3, "is_polar": false, "nearest_neighbours_Å": {"Dy–Cl": 2.7, "Dy–S": 2.71}, "neighbours": {"Dy1": "4 Cl (1 at 2.70, 1 at 2.73 and 2 at 3.24 Å) and 4 S at 2.75 Å", "Dy2": "5 Cl at 2.70 to 2.92 Å and 2 S at 2.71 Å [1 more Cl at 3.57 Å]", "S": "4 Dy (2 at 2.71 and 2 at 2.75 Å)", "Cl1": "2 Dy at 2.70 and 2.73 Å (140° apart)", "Cl2": "3 Dy (1 at 2.70, 1 at 2.71 and 1 at 3.24 Å, the nearest two 140° apart)", "Cl3": "3 Dy (1 at 2.72, 1 at 2.81 and 1 at 2.92 Å)"}, "lowest_mixture_of_other_formulas": [{"formula": "DySCl", "space_group": "P2_1/c", "share_of_atoms": 0.6, "formation_energy_eV_per_atom": -2.527, "structure_is_from": "the Materials Project"}, {"formula": "DyCl3", "space_group": "Cmcm", "share_of_atoms": 0.4, "formation_energy_eV_per_atom": -2.631, "structure_is_from": "the Materials Project"}], "energy_above_that_mixture_meV_per_atom": 6}, "notes_on_the_results": {"notes": ["Through its 4 S and 4 Cl, Dy1 shares edges with 6 Dy, and corners with 6 Dy. Through its 2 S and 5 Cl, Dy2 shares edges with 5 Dy, and corners with 6 Dy.", "The formation energy is relative to hcp Dy (taken without spin, though weak 5d moments would lower that metal by about 20 meV per atom in r²SCAN with 4f frozen), orthorhombic S₈ and Cl₂ molecules.", "Another structure of this formula, one built by analogy with a form of Nd₃S₂Cl₅, in space group P2_1/c, lies 2 meV per atom above the crystal, which counts as a tie, and has nearly the same volume.", "The relaxed crystal is itself among the listed phases, one from the Materials Project, and the Materials Project or the COD lists a sample in its space group.", "No moments survive from a start with parallel spins.", "The band gap is indirect, from Γ to a point near k = (0.2, 0, 0.44). The least direct gap lies at Γ. Here k is in the reciprocal axes of the conventional cell."]}, "run_times": {"relaxation_and_ground_state": ["The learned potential PET-OMat, first guess at the structure, which DFT may not use (40 atoms): 14 s on 4 vCPUs (AMD EPYC).", "Our DFT code, r²SCAN single point, 2 runs (40 atoms): 18 s (12 k-points, spin-polarised) and 20 s (50 k-points) on 16 vCPUs (AMD EPYC).", "Our DFT code, r²SCAN relaxation (40 atoms, 12 k-points, 6 steps): 22 s on 16 vCPUs (AMD EPYC).", "Our DFT code, r²SCAN single point with band energies, 3 runs (40 atoms, 12 k-points): from 14 s (bands at 13 k-points) to 38 s (bands at 52 k-points) on 16 vCPUs (AMD EPYC), summing to 69 s.", "Together these used 35 vCPU-minutes."]}}